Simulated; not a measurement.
{"formula": "Ag2InGaTe4", "space_group": "I-42m", "property": "band gap under pressure", "method": {"name": "r²SCAN+rVV10, from cells of slightly less and more volume with the shape and atoms relaxed, at 0 K", "program": "dft", "known_error": "In our tests of r²SCAN on nine mostly stiff crystals without moments, the gap's dE/d ln V was on average 1.0 eV from the measured one and its dE/dP 7 meV per GPa, though a soft crystal's error per GPa can be many times that."}, "notes": ["The remaining notes are on the crystal's structure and ground state.", "r²SCAN+rVV10 puts Cu's and Ag's filled d levels too high, so such a compound's gap is typically 0.6 to 1.1 eV too narrow, and can close.", "With spin–orbit coupling a gap in r²SCAN+rVV10 is usually too narrow, so it needn't be nearer the real one than the gap without."], "caution": "Some of these results are doubtful; see the notes after them.", "structure": {"cell": {"a": 6.248, "c": 13.008}, "sites": [["Ag", "4d", 0, 0.5, 0.25], ["In", "2a", 0, 0, 0], ["Ga", "2b", 0, 0, 0.5], ["Te", "8i", 0.2372, 0.2372, 0.3763]], "relaxed_in": "r²SCAN+rVV10", "starting_structure": "a calculated one from the Alexandria database"}, "values": {"gap_slope_with_pressure_meV_per_GPa": 53.5, "gap_slope_with_log_volume_eV": -2.53, "least_direct_gap_slope_with_log_volume_eV": -2.53, "hydrostatic_bulk_modulus_GPa": 47.3}, "ground_state": {"method": "r²SCAN+rVV10", "program": "dft", "energy_above_hull_meV_per_atom": 18, "band_gap_eV": 0.2, "band_gap_with_spin_orbit_eV": 0.0, "magnetic_order": "none"}, "notes_on_the_results": {"notes": ["With 1% less and more volume (steps of 0.01 in ln V), and the shape and atoms relaxed, the pressure changes by +0.48 and −0.46 GPa, which is a bulk modulus of 47.3 GPa. Each 1% of volume changes a by 0.35% and c by 0.31%.", "The r²SCAN+rVV10 gap changes by +25 meV when squeezed and by −25 meV when stretched, so dE/d ln V is −2.53 eV and dE/dP is 53.5 meV per GPa.", "The gap stays direct, so the least direct gap has nearly the same slope.", "Spin–orbit coupling closes the gap in r²SCAN+rVV10, so these values, which leave it out, may be far off.", "The remaining notes are on the crystal's structure and ground state.", "Another structure of this formula, one from the Materials Project in space group I-4, lies 17 meV per atom below the crystal."]}, "run_times": {"this_property": ["r²SCAN+rVV10 relaxation in a fixed cell, 5 runs (8 atoms, 147 k-points): from 20 s (1 step) to 35 s (3 steps) on 16 vCPUs (AMD EPYC), summing to 2.1 min.", "r²SCAN+rVV10 single point with band energies (8 atoms, 5×5×5 k-mesh, bands at 61 k-points): 45 s on 4 vCPUs (AMD EPYC).", "r²SCAN+rVV10 single point with band energies, 2 runs (8 atoms, 5×5×5 k-mesh, bands at 61 k-points): 10 to 16 s each on 16 vCPUs (AMD EPYC).", "Together these used 44 vCPU-minutes."]}}